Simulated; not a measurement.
{"property": "capture of carriers at a defect's level", "host": "silicon", "formula": "Si", "space_group": "Fd-3m", "defect": "Pd on a site of Si next to an interstitial H", "symbol": "Pd_Si–H_i", "level": "(0/-1)", "series": ["Capture at the levels of Pd_Si–H_i in silicon", "Capture at the (0/-1) level of Pd_Si in silicon, alone and with a neighbouring defect", "Capture at the (0/-1) level of H_i in silicon, alone and with a neighbouring defect"], "method": "Every value is calculated by DFT, and not measured, in our plane-wave PAW DFT code. Each is under its method's name: the screened hybrid HSE06; DD-r²SCAN, which is r²SCAN with a share of 1/ε∞ = 0.089 of unscreened exact exchange; the middle-range hybrid HISS; or plain r²SCAN, whose gap is too narrow. The cell has 216 sites, on r²SCAN's lattice, with a shifted 2×2×2 k-mesh and smooth cutoffs centred on 480 eV (HSE06 and HISS) and 510 eV (DD-r²SCAN and r²SCAN). Each charge's start came from a search of many sites, shapes and spins in r²SCAN and HSE06, on an earlier build. HSE06 relaxed those starts. To find two states that a downhill path joins, one charge's structure is then given the other charge and relaxed. Each method relaxed both states at those spins, and followed each along the line through the minima, with closed shells kept unpolarised. Lower electronic states were searched for at both minima's structures, and not at the other points. The points take a looser SCF tolerance than the default, which moved a test's energy by under 0.2 meV. Where the carrier leaves its orbital on the defect, the difference of the two curves is extended as a straight line. Levels have Kumagai and Oba's correction (Phys. Rev. B 89, 195205), and count from that method's own band edges. Cross-sections follow Alkauskas, Yan and Van de Walle (Phys. Rev. B 90, 075202), on each method's anharmonic curves. All take HSE06's electron–phonon coupling with the bands within 26 meV of the edge, uncorrected for the cell's charge, and a point charge's Sommerfeld factor at HSE06's harmonic mean mass. That analysis is by our own code. There is no spin–orbit coupling, dispersion term, vibrational entropy or narrowing of the gap by vibrations.", "lab_check": {"result": "This kind missed most of the marks that were set before it was compared with measurements. Only its levels passed. The figures are HSE06's, mostly for Si, Ge and GaN, and no gate oxide or silicon nitride was checked.", "levels": "Passed in HSE06 and DD-r²SCAN, and missed in the other two. 55 of 57 were found, and missed by 0.13 eV on average (10% of the gap), and by up to 0.67. DD-r²SCAN's missed by 0.13, HISS's by 0.18 and r²SCAN's by 0.28. Differences within a host missed by 0.14 eV, which is 90% of their mean size, though those over 0.2 eV had the right sign in 93% of pairs. The only three in oxides (Ga₂O₃ and ZnO) were all about 0.4 eV too shallow (34 to 71% of their depth). HSE06's gaps of GaN and AlN are 8% too narrow, and the other hybrids' 5 to 16% too wide. Oxides' gaps may be further off.", "relaxation_energies": "Missed. 20 were too large by 0.17 eV on average (53% of the measured mean), as an offset and not a factor, and the other hybrids' were larger still. In GaN about 0.07 eV of that comes from how the measured ones are defined. Changes within a host were good to 28%, and those over 0.1 eV had the right sign in 96% of pairs. Ten phonon energies were 37% too low, largely as they leave out the ions beyond the cell.", "light": "Missed. All 16 energies were too low, by 0.45 eV on average (17%; DD-r²SCAN's missed by 12% and HISS's by 11%) and by up to 1.3 in ZnO, though changes over 0.2 eV within a host all had the right sign. Ten widths in GaN were within 11% on average, but their order was unreliable.", "cross_sections": "Missed badly. 30 of 44 got a value. The 16 that release under three times their relaxation energy were off by a median factor of 10, and by up to 10⁵. The other 14 were off by a median factor of about 6,000, and by up to 10¹⁰ or more, nearly all too low, as were all 7 at attractive centres.", "barriers": "Missed. The cross-sections' own had a value for only 11, which missed by 0.02 eV on average, or as much as their size. Of the 16 classical barriers on the curves, 8 were under 0.1 eV, and the rest were 0.12 to 2.3 eV. So a high barrier or a small cross-section here doesn't show that the real capture is slow."}, "known_error": "A random sample, of 69 levels of 25 defects, was repeated in HSE06 in a cell about twice as large, at one k-point. In gaps over 2 eV the levels moved by 0.3% of the gap on average, the relaxation energies by 1.5% of their mean and the barriers by 5% of theirs. In narrower gaps those were 1.3%, 7% and 27%, the last mostly in a few cases. Cross-sections typically moved under twofold, but at worst by over 10⁵ (in Ge). By the later, fuller set of those repeats, about one in nine distances between the minima, and one in seven Huang–Rhys factors, moved by 10% or more. Searching 26 crossings in all coordinates changed their barriers by about 20% of their mean, and lowered 5 by over 0.1 eV. In a small cell, VASP's HSE06 repeated 172 sums of the two relaxation energies to 0.3% of their mean in the wider gaps, and to 0.5% in the narrower. In one more it ended in another electronic state, and was 55% higher. A barrier that rests on an extended curve is rough. Searching 61 defects again, with three times the random moves, found a lower state at 7 of their 183 stable charges (4%).", "definitions": "Q is the mass-weighted distance along the straight line from the higher charge's minimum (x = 0) to the lower's (x = 1). A charge's relaxation energy is its energy at the other's structure above its own minimum. Its phonon energy is from the cell's curvature along Q about that minimum, and its Huang–Rhys factor counts the phonons in its relaxation. A barrier on the curves is the least classical energy at which the two states meet, with the carrier at its band's edge. Tunnelling or a crossing off the line can make a real activation energy far lower, and a repulsive centre's field adds to it. Marcus's is (released − λ)²/4λ, for the mean relaxation energy λ, where the two are within twofold. A capture is inverted if it releases more than the final charge's relaxation energy. Light's energies are vertical ones, between the level and that band's edge. They're given where they lie in the gap and both charges keep the carrier on the defect, and don't show that it glows. A width is at half height, for a Gaussian. It takes one vibration along the line for all those in the cell, and so is narrower than they would give wherever soft and stiff ones both take part. A cross-section is for direct capture by many phonons alone, into one final structure, and is the coefficient over √(3kT/m), with the density-of-states mass. It leaves out capture through excited or hydrogen-like states, other vibrations, Auger capture and light, so a real one can be far larger. The carrier is taken to be in its band, though many oxides trap holes by themselves. A host's atom between the sites, with an empty site beside it, has sometimes just swung aside by about 1 Å, with its bonds whole. A small v is a vacancy.", "notes_with_values_in_HSE06_unless_they_name_another_method": ["Some of these results are doubtful; see the notes after them."], "band_gap_eV": {"HSE06": 1.14, "DD-r²SCAN": 1.15, "HISS": 1.42, "r²SCAN": 0.77}, "level_above_valence_band_eV": {"HSE06": 0.81, "DD-r²SCAN": 0.8, "HISS": 1.04, "r²SCAN": 0.61}, "distance_between_the_minima_u½Å": {"HSE06": 2.9, "DD-r²SCAN": 2.68, "HISS": 3.35, "r²SCAN": 2.64}, "longest_move_of_an_atom_Å": {"HSE06": 0.69, "DD-r²SCAN": 0.76, "HISS": 0.94, "r²SCAN": 0.76}, "states": [{"charge": 0, "net_spin_μB": 1, "structure_in_HSE06": "One Pd lies on a 4-fold site of Si, with 1 H at 1.67 Å and 4 Si at 2.33 to 2.43 Å. One H lies between the sites, with 1 Pd at 1.67 Å and 1 Si at 1.69 Å. Those two atoms are 1.67 Å apart.", "relaxation_energy_eV": {"HSE06": 0.19, "DD-r²SCAN": 0.16, "HISS": 0.23, "r²SCAN": 0.14}, "phonon_energy_meV": {"HSE06": 24, "DD-r²SCAN": 29, "HISS": 30, "r²SCAN": 29}, "Huang_Rhys_factor": {"HSE06": 7.9, "DD-r²SCAN": 5.6, "HISS": 7.8, "r²SCAN": 4.8}}, {"charge": -1, "net_spin_μB": 0, "structure_in_HSE06": "One Pd lies on a 4-fold site of Si, with 1 H at 1.61 Å and 4 Si at 2.34 to 2.37 Å. One H lies between the sites, with 1 Pd at 1.61 Å and 2 Si at 2.03 to 2.27 Å. Those two atoms are 1.61 Å apart.", "relaxation_energy_eV": {"HSE06": 0.19, "DD-r²SCAN": 0.18, "HISS": 0.19, "r²SCAN": 0.14}, "phonon_energy_meV": {"HSE06": 18, "DD-r²SCAN": 23, "HISS": 24, "r²SCAN": 23}, "Huang_Rhys_factor": {"HSE06": 11.0, "DD-r²SCAN": 7.8, "HISS": 7.9, "r²SCAN": 6.1}}], "electron_capture": {"reaction": "Pd_Si–H_i(0) + e⁻ → Pd_Si–H_i(-1)", "centre": "neutral", "energy_released_eV": {"HSE06": 0.33, "DD-r²SCAN": 0.35, "HISS": 0.39, "r²SCAN": 0.16}, "barrier_on_the_curves_eV": {"HSE06": 0.23, "DD-r²SCAN": 0.33, "HISS": "not found, as the level stops moving", "r²SCAN": 0.0}, "Marcus's_barrier_eV": {"HSE06": 0.03, "DD-r²SCAN": 0.05, "HISS": 0.04, "r²SCAN": 0.0}, "emitted_light_eV": {"HSE06": 0.14, "DD-r²SCAN": 0.17, "HISS": 0.19}, "its_width_at_0_K_eV": {"HSE06": 0.09, "DD-r²SCAN": 0.1, "HISS": 0.07}, "absorbed_light_that_frees_the_carrier_eV": {"HSE06": 0.52, "DD-r²SCAN": 0.51, "HISS": 0.62, "r²SCAN": 0.3}, "direct_multiphonon_cross_section_at_300_K_cm²": {"HSE06": 6.3e-17, "DD-r²SCAN": 2.1e-17, "r²SCAN": 1.5e-15}, "its_range_among_the_hybrids_in_decades": 0.5, "in_HSE06": {"coupling_eV_per_u½Å": 0.0036, "coupling_taken_at": "Pd_Si–H_i(-1)", "Sommerfeld_factor_at_300_K": 1.0, "coefficient_at_300_K_cm³_per_s": 1.3e-09, "cross_section_cm²": {"150 K": 4e-17, "450 K": 8.9e-17}, "its_activation_energy_near_300_K_eV": 0.02}}, "hole_capture": {"reaction": "Pd_Si–H_i(-1) + h⁺ → Pd_Si–H_i(0)", "centre": "attractive", "energy_released_eV": {"HSE06": 0.81, "DD-r²SCAN": 0.8, "HISS": 1.04, "r²SCAN": 0.61}, "barrier_on_the_curves_eV": {"HSE06": "not found, as the level stops moving", "DD-r²SCAN": "not found, as the level stops moving", "HISS": "not found, as the level stops moving", "r²SCAN": "not found, as the level stops moving"}, "Marcus's_barrier_eV": {"HSE06": 0.5, "DD-r²SCAN": 0.59, "HISS": 0.8, "r²SCAN": 0.4}, "emitted_light_eV": {"HSE06": 0.62, "DD-r²SCAN": 0.64, "HISS": 0.8, "r²SCAN": 0.47}, "its_width_at_0_K_eV": {"HSE06": 0.06, "DD-r²SCAN": 0.04, "HISS": 0.03, "r²SCAN": 0.04}, "absorbed_light_that_frees_the_carrier_eV": {"HSE06": 1.0, "DD-r²SCAN": 0.98, "HISS": 1.23, "r²SCAN": 0.75}, "no_cross_section": "The curves give none."}, "agreement_between_methods": {"the_level_lies": {"in the gap's upper half": "HSE06, DD-r²SCAN, HISS and r²SCAN"}, "the_electron's_capture_is": {"inverted": "HSE06, DD-r²SCAN, HISS and r²SCAN"}, "the_hole's_capture_is": {"inverted": "HSE06, DD-r²SCAN, HISS and r²SCAN"}, "range_of_λ_among_the_hybrids_as_percent_of_its_mean": 22}, "atoms_in_HSE06": {"orbital_that_takes_the_carrier": "By Löwdin's projections at x = 0.5 and one k-point, which can make like atoms differ, it has 29% on Si4 (mostly p), 15% on Si1 (mostly p) and 11% on Pd1 (mostly d), and 9% on the half of the atoms that is furthest from the defect.", "bonds_and_near_distances_that_change_most_Å_from_0_to_-1": ["Si1–H1 1.692 → 2.273", "Si1–Pd1 2.430 → 2.342", "Si4–Pd1 2.423 → 2.368", "Pd1–H1 1.667 → 1.614", "Si8–Si1 2.355 → 2.314", "Si3–Pd1 2.398 → 2.361"], "columns": "atom | place at x = 0, in Å from the defect's middle | move to x = 1, in Å | moments at x = 0 and 1, in μB", "nearest_atoms": ["H1 | 0.20 -0.48 0.65 | 0.39 0.55 0.18 | 0.01 0.00", "Pd1 | -0.20 0.48 -0.65 | 0.11 0.06 0.10 | 0.19 0.00", "Si1 | -1.37 -1.10 0.77 | 0.02 0.02 -0.21 | 0.06 0.00", "Si2 | -1.26 1.82 -2.23 | 0.01 -0.07 0.04 | 0.03 0.00", "Si3 | 1.22 -0.81 -2.10 | -0.07 -0.02 0.07 | 0.05 0.00", "Si4 | 1.36 1.85 0.59 | 0.08 0.04 0.05 | 0.21 0.00", "Si5 | -0.03 -2.42 2.13 | -0.01 0.08 -0.11 | 0.00 0.00", "Si6 | 1.34 -0.92 3.35 | 0.01 0.03 -0.04 | 0.00 0.00", "Si7 | 2.69 0.47 1.97 | 0.07 0.06 0.05 | 0.02 0.00", "Si8 | -2.71 -2.29 -0.76 | -0.07 -0.05 0.01 | 0.03 0.00"]}, "curves_in_HSE06": {"columns": "x | Q in u½Å | the cell's energy in eV above its own minimum, of Pd_Si–H_i(0) | of Pd_Si–H_i(-1). Brackets mark a point that the curve leaves out, as one charge's electrons are changing their state there or before it, and a dash one that wasn't obtained.", "points": ["-1.57 | -4.53 | 2.221 | –", "-1.13 | -3.28 | 1.345 | (1.746)", "-0.81 | -2.34 | 0.659 | 1.033", "-0.43 | -1.25 | 0.154 | 0.475", "0.00 | 0.00 | 0.000 | 0.191", "0.17 | 0.48 | 0.013 | 0.135", "0.33 | 0.97 | 0.042 | 0.092", "0.50 | 1.45 | 0.078 | 0.057", "0.67 | 1.93 | 0.114 | 0.028", "0.83 | 2.41 | 0.150 | 0.008", "1.00 | 2.90 | 0.187 | 0.000", "1.43 | 4.15 | 0.321 | 0.085", "1.87 | 5.40 | 0.702 | 0.508", "2.27 | 6.56 | (1.753) | 1.639"]}, "host_crystal": {"primitive_cell_Å": ["0.0000 2.7221 -2.7221", "-2.7221 -2.7221 0.0000", "0.0000 2.7221 2.7221"], "supercell_matrix": [[-3, -6, -3], [-3, 0, 3], [-3, 0, -3]], "nearest_image_Å": 16.3, "means_over_directions_in_HSE06": {"optical_permittivity": 11.22, "static_permittivity": 11.2}, "masses_of_one_band_and_valley_in_HSE06": {"electron": {"density_of_states": 0.32, "harmonic_mean": 0.26}, "hole": {"density_of_states": 0.57, "harmonic_mean": 0.22}}}, "notes_on_the_results": {"notes_with_values_in_HSE06_unless_they_name_another_method": ["In the search for starts Pd_Si–H_i(-1) had another spin within 0.1 eV, so its spin is undecided.", "At the other charge's structure Pd_Si–H_i(-1) has a lower electronic state than the one whose values are given: by 0.07 eV in HISS (net spin 2 μB).", "In HSE06, DD-r²SCAN, HISS and r²SCAN the level stops moving along the line before it reaches the valence band. An excited state, which an extended curve may follow, or other motions could still take it there, so this doesn't show that holes are captured slowly.", "In HSE06, DD-r²SCAN, HISS and r²SCAN an atom moves by over 0.6 Å, so one straight vibration describes the change only roughly.", "In HISS the level stops moving along the line before it reaches the conduction band. An excited state, which an extended curve may follow, or other motions could still take it there, so this doesn't show that electrons are captured slowly."]}, "run_times": ["HSE06 relaxation and search for lower electronic states in our DFT code, 3 runs (217 atoms): 56 to 75 s each on one H200.", "HSE06 in our DFT code: both charges' relaxations, the points of both curves, and the searches for lower electronic states (217 atoms): 673 s on one H200.", "HSE06 relaxation of the perfect supercell, and band edges in the primitive cell, in our DFT code (216 atoms): 28 s on one H200.", "HSE06 electron–phonon couplings with the band edges in our DFT code (217 atoms): 507 s on one H200.", "DD-r²SCAN in our DFT code: both charges' relaxations, the points of both curves, and the searches for lower electronic states (217 atoms): 1,138 s on one H100.", "DD-r²SCAN relaxation of the perfect supercell, and band edges in the primitive cell, in our DFT code (216 atoms): 21 s on one H200.", "HISS in our DFT code: both charges' relaxations, the points of both curves, and the searches for lower electronic states (217 atoms): 871 s on one H200.", "HISS relaxation of the perfect supercell, and band edges in the primitive cell, in our DFT code (216 atoms): 29 s on one H200.", "r²SCAN in our DFT code: both charges' relaxations, the points of both curves, and the searches for lower electronic states (217 atoms): 3,254 s on 32 vCPUs (AMD EPYC).", "r²SCAN relaxation of the perfect supercell, and band edges in the primitive cell, in our DFT code (216 atoms): 48 s on 32 vCPUs (AMD EPYC)."]}